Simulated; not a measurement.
{"formula": "Nb5Ge3", "space_group": "I4/mcm", "property": "orbital make-up of the electronic states", "method": {"name": "r²SCAN, with Löwdin's projections of the states", "program": "our DFT code", "known_error": "In our tests on 61 crystals, our DFT code and VASP agreed within 0.05 eV on a centre and 1 point on a share nine times in ten, but another choice of orbitals often changes a share by 10 to 60% of itself, and typically moves a centre by 0.1 eV, or by 0.3 for an early metal's d and 0.7 for a metal's p."}, "notes": ["Our DFT code projects the states on free atoms' orbitals, made orthogonal by Löwdin's method, and our own script averages over energy, so counts and shares are approximate.", "A shell's centre is the mean energy of the middle 80% of its filled states, over all its element's atoms, and its marks are the means around their 10% and 90% points. Its count includes its share of the bonds, so a formally empty shell has one too.", "Energies are from the Fermi level, and states are counted down to −17 eV. A shell may have gaps between its marks, so its centre is a mean and needn't be a level. Weight in a distant band can pull a mark far out, and the centre too.", "Densities of states are of both spins, and are converged to about 5%, except beside narrow peaks and in dips. Those at the Fermi level are averaged over about 0.1 eV, so beside a steep edge they take in its tail.", "The rest of the states lies in shells that aren't named, such as most elements' outer s, or in no orbital, as between the atoms. Most metals' empty p shells aren't projected on, so their neighbours' counts and shares take in part of that weight."], "values": {"filled_shells": {"Nb 4d": {"electrons_per_atom": 4.3, "centre_eV": -2.56, "lower_mark_eV": -6.0, "upper_mark_eV": -0.9}, "Ge 4s": {"electrons_per_atom": 1.2, "centre_eV": -9.86, "lower_mark_eV": -11.5, "upper_mark_eV": -6.5}, "Ge 4p": {"electrons_per_atom": 2.8, "centre_eV": -3.94, "lower_mark_eV": -6.2, "upper_mark_eV": -2.0}}, "states_at_the_fermi_level_per_eV_per_atom": 0.41, "mean_states_per_eV_per_atom_in_ranges_from_the_fermi_level": {"−1.5 to 0 eV": 0.48, "−0.3 to 0 eV": 0.35, "0 to 0.3 eV": 0.48, "0 to 1.5 eV": 0.74}, "shares_at_the_fermi_level_percent": {"Nb 4d": 89, "Ge 4p": 8, "the rest": 3}, "states_at_the_fermi_level_per_eV_per_atom_of_its_element": {"Nb 4d": 0.58, "Ge 4s": 0.005, "Ge 4p": 0.084}}, "structure": {"cell": {"a": 6.685, "c": 12.03}, "sites": [["Nb", "4c", 0, 0, 0], ["Nb", "16l", 0.1633, 0.6633, 0.1521], ["Ge", "4a", 0, 0, 0.25], ["Ge", "8h", 0.3656, 0.8656, 0]], "relaxed_in": "r²SCAN", "starting_structure": "a calculated one from the Materials Project"}, "ground_state": {"method": "r²SCAN", "program": "our DFT code", "energy_above_hull_meV_per_atom": 0, "magnetic_order": "none"}, "notes_on_the_results": {"notes": ["Within 1.5 eV of the Fermi level the density of states, per eV and atom and averaged over about 0.1 eV, is highest (1.19) at the upper end of that range. Within 1.5 eV of the Fermi level it is lowest (0.21) at −0.45 eV."]}, "run_times": {"this_property": ["Our DFT code, r²SCAN single point with density of states (16 atoms, 6×6×6 k-mesh, 11×11×11 k-mesh for the density of states): 33 s on 16 vCPUs (Intel Xeon)."]}}